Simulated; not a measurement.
{"formula": "NiHfF6", "space_group": "Fm-3m", "property": "surface energy and band edges", "of": {"face": "(2 2 1)", "termination": "Ni0.5F2 (out of NiHfF4), with half a plane of F at 0.67 Å, Ni0.5HfF2 (out of NiHfF4) at 1.33 Å and 2 F at 2.00 Å beneath it as cut"}, "method": {"name": "r²SCAN+U (U = 2.4 eV on Ni) on a slab", "program": "dft"}, "notes": ["The cut isn't flat, but goes round some atoms.", "The cut breaks 10.5 Ni–F (2.00 Å) bonds per nm², for the two new faces together.", "With a U, the d or f electrons at a face may have several states, and no other was sought.", "The slab is bare and stoichiometric. A learned potential (PET-OMat) chose its cut and starting positions, from which r²SCAN+U relaxed it, with its middle held.", "The values leave out spin–orbit coupling.", "The remaining notes are on the crystal's structure and ground state.", "In our tests on five chlorides and bromides, the gap in r²SCAN with a U was up to 1.5 eV too narrow. We have tested no fluoride, whose gap may be several eV too narrow.", "r²SCAN+U can choose the wrong magnetic order, or give one to a crystal that really has none."], "caution": "Some of these results are doubtful; see the notes after them.", "values": {"surface_energy_J_per_m2": null, "ionisation_energy_eV": null, "electron_affinity_eV": null}, "structure": {"cell": {"a": 7.986}, "sites": [["Ni", "4a", 0, 0, 0], ["Hf", "4b", 0.5, 0.5, 0.5], ["F", "24e", 0.2498, 0, 0]], "relaxed_in": "r²SCAN+U (U = 2.4 eV on Ni)", "starting_structure": "a calculated one from the Open Quantum Materials Database", "slab": {"atoms": 192, "thickness_A": 16.0, "surface_cell": {"a": 11.29, "b": 16.94, "gamma": 90.0}}}, "ground_state": {"method": "r²SCAN+U", "program": "dft", "energy_above_hull_meV_per_atom": 19, "magnetic_order": "antiferromagnetic"}, "notes_on_the_results": {"notes": ["More than 3.5 Å below the face, neighbouring atoms move 0.5 Å against each other as the slab relaxes, so it may no longer be a piece of this crystal. So its figures are unreliable, and none is given as a value."], "on_the_method": {"known_error": "None applies, since it gives no value."}}, "run_times": {"this_property": ["The learned potential PET-OMat, first guess at the structure, which DFT may not use (16 atoms): 10 s on 4 vCPUs (AMD EPYC).", "The learned potential PET-OMat, screening and relaxations of candidate slabs, 5 runs: from 11 s (at most 96 atoms) to 8.4 min (at most 96 atoms, 6 faces) on 16 vCPUs (AMD EPYC), summing to 22 min.", "r²SCAN+U relaxation in a fixed cell, 6 runs (spin-polarised, cell with vacuum): from 25 s (48 atoms, 6 k-points, 4 steps) to 22 min (192 atoms, 2 k-points, 23 steps) on 16 vCPUs, summing to 45 min.", "r²SCAN+U single point, 9 runs (spin-polarised): from 14 s (48 atoms, 6 k-points, cell with vacuum) to 6.2 min (192 atoms, 4 k-points, cell with vacuum) on 16 vCPUs, summing to 23 min.", "r²SCAN+U single point, 2 runs (16 atoms, spin-polarised): 55 s (56 k-points) and 84 s (84 k-points) on 4 vCPUs (Intel Xeon).", "r²SCAN+U single point with band energies, 3 runs (spin-polarised, cell with vacuum): from 94 s (80 atoms, 8 k-points, bands at 18 k-points) to 20 min (192 atoms, 4 k-points, bands at 14 k-points) on 16 vCPUs, summing to 34 min.", "r²SCAN+U single point with band energies, 2 runs (16 atoms, bands at 1 k-point, spin-polarised): 16 s (25 k-points) and 20 s (32 k-points) on 4 vCPUs (Intel Xeon).", "HSE06 single point with band energies (16 atoms, 25 k-points, bands at 4 k-points, spin-polarised): 34 s on 16 vCPUs (Intel Xeon).", "HSE06 single point, 2 runs (spin-polarised, cell with vacuum): 8.2 min (48 atoms, 6 k-points) and 12 min (96 atoms, 2 k-points) on 16 vCPUs (Intel Xeon).", "Together these used 39 vCPU-hours.", "These runs were for 3 cuts of its faces together."]}}